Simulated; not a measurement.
{"step": "cyclo[C(C(C)(CH3))CHCHC(CH3)CHCH]* + O* → cyclo[C(C(C)(CH3))CHCHC(CH2)CHCH]* + OH*", "face": "Ru(0001)", "about": "Part of a network of reactions for the thermal atomic layer deposition of Ru on itself. The slab was cut from the crystal at rev-vdW-DF2's lattice (a = 2.711, c = 4.276 Å), and is 6.4 Å thick, with its lowest 50% of atoms held. In rev-vdW-DF2's tests of this slab with Cl, CO and an adatom, a finer k-mesh than the energies' moved an energy of adsorption by up to 0.01 eV (0.5%), a wider cell (where the site was the same) by 0.01 eV (0.6%), and more held layers by 0.07 eV (3.3%), where the percentages are of those energies' mean size.", "method": "Plane-wave PAW DFT in our DFT code. rev-vdW-DF2 made the structures and vibrations, from starts that learned potentials proposed, and r²SCAN+rVV10, optB88-vdW and RPBE are single points on those structures. optB88-vdW is close kin to rev-vdW-DF2, so their agreement shows little, and RPBE has no dispersion, so it binds large fragments too weakly. A star marks what is adsorbed. Each fragment is alone in its cell on a clean face, where a film that grows is crowded and rough. Energies are electronic, with no zero-point energy unless they say so. The slab is Ru100, with its lowest 50 atoms held, in a cell of 1.59 nm² by 25 Å, with a dipole correction. Its k-mesh is 2×2 shifted for structures and 3×3 shifted for energies, which are extrapolated from a Gaussian smearing of 0.2 eV. Each energy had a search for lower electronic states. rev-vdW-DF2's also tested for a magnet, and the other methods have spin only where it found one. Wavenumbers are with the slab held still, so by the reduced mass the stretch of a bond to one of its atoms is too low, by up to about half where that atom is much the lighter. Reactants and products are each at their lowest found, and apart, from runs that aren't among those timed here. Atoms count as bonded within 1.22 times the sum of their covalent radii plus 0.1 Å, and hollows of different stacking aren't told apart.", "search": "The learned potential PET-MAD began 18 scans and 40 guesses with the bonds half made, and refined the lowest, which it also tried at 24 other places. Another learned potential climbed from 32 copies of the lowest tops. DFT tried 4 of the lowest paths, and a lower one may exist. Moves between sites and conformers are taken to be faster than the step. One calculator jumped between all these structures, which is the likely cause of any warning on its trajectory's energy.", "known_errors": ["Against 15 barriers of small molecules on Ru, Rh, Ir and NiAl, derived from measurements (three are those of functionals that match molecular beams, one of them RPBE), the mean absolute error was 0.41 eV (46% of the mean size) in rev-vdW-DF2, 0.50 (55%) in r²SCAN+rVV10, 0.35 (39%) in optB88-vdW and 0.16 (18%) in RPBE. On average rev-vdW-DF2 put the 7 from the gas 0.56 eV (77%) too low, the 5 splittings on the surface 0.29 eV (31%) too low and the 3 recombinations 0.28 eV (22%) too high. In rev-vdW-DF2, 29 differences between them of over 0.2 eV (0.87 on average) were 58% off, and 86% had the right sign. So rev-vdW-DF2 missed our pass mark (0.2 eV and 25%, with differences under 50% off and 85% right in sign). RPBE met it. Trends between faces are barely tested. No measured case had a halogen, a precursor or a large ligand, or was on Mo or a silicide.", "A random 162 steps were searched again on PET-MAD alone, about three times as hard and from another seed. In rev-vdW-DF2 its top was over 0.1 eV lower (about 14% of a typical barrier) in 24, and that much higher in 11. Only 10 of the lower ones were converged saddles that lead to the products, and those were at most 0.5 eV lower.", "As a test of the program alone, VASP made r²SCAN+rVV10 single points on the same structures for 1099 steps of smaller fragments without spin. Its barriers differed from our DFT code's by a mean 0.004 eV (0.6% of their mean size), and by at most 0.03."], "outcome": "The top is a saddle that was converged on DFT's forces, with a negative curvature along its mode. DFT relaxations from its two sides gave the structures before and after it. Those could stop at 0.05 eV/Å, so either may be a shelf and no true minimum.", "top_above_the_reactants_eV": {"rev-vdW-DF2": 1.61, "r²SCAN+rVV10": 1.71, "optB88-vdW": 1.67, "RPBE": 1.71, "range": "0.10 eV, 6% of their mean size (0.10 eV without RPBE)"}, "reaction_energy_eV": {"rev-vdW-DF2": 0.42, "r²SCAN+rVV10": 0.4, "optB88-vdW": 0.48, "RPBE": 0.55, "range": "0.15 eV, 32% of their mean size (0.08 eV without RPBE)", "signs": "agree"}, "rates": {"about": "By transition-state theory, at kT/h over the highest in free energy of the top and the two sides, with no tunnelling, diffusion or count of equivalent paths. Where two fragments meet, a constant is per site, and is to be multiplied by both coverages. The adsorbate's atoms vibrate harmonically on a rigid slab, with imaginary modes and those under 50 cm⁻¹ raised to that, which understates the entropy of what is loosely bound.", "°C": [200, 300, 400], "forward": {"rev-vdW-DF2_zero_point_change_to_the_top_eV": -0.15, "rev-vdW-DF2_prefactor_over_the_top_at_300_°C_per_s": "4.0e+12", "log10_rate_constant_per_s": {"rev-vdW-DF2": [-3.0, -0.2, 1.7], "r²SCAN+rVV10": [-4.1, -1.1, 1.0], "optB88-vdW": [-3.7, -0.8, 1.3], "RPBE": [-4.1, -1.1, 1.0], "range": [1.1, 0.9, 0.7], "range_without_RPBE": [1.1, 0.9, 0.7]}}, "backward": {"rev-vdW-DF2_zero_point_change_to_the_top_eV": -0.13, "rev-vdW-DF2_prefactor_over_the_top_at_300_°C_per_s": "3.4e+12", "log10_rate_constant_per_s": {"rev-vdW-DF2": [1.2, 3.2, 4.6], "r²SCAN+rVV10": [-0.1, 2.1, 3.7], "optB88-vdW": [1.2, 3.2, 4.6], "RPBE": [1.5, 3.4, 4.8], "range": [1.6, 1.3, 1.1], "range_without_RPBE": [1.3, 1.1, 0.9]}}}, "in_rev-vdW-DF2": {"apart": {"cyclo[C(C(C)(CH3))CHCHC(CH3)CHCH]*": "C to 3 Ru; C to 1 Ru (×7)", "O*": "O to 3 Ru", "cyclo[C(C(C)(CH3))CHCHC(CH2)CHCH]*": "C to 3 Ru; C to 1 Ru (×8)", "OH*": "O to 3 Ru"}, "along_the_path": {"before": {"eV_against_the_top_on_the_structures_mesh": -1.18, "parting_C13–H15_Å": 1.1, "forming_H15–O21_Å": 2.46, "bonded": "C to 3 Ru; C to 1 Ru (×7); O to 3 Ru"}, "top": {"eV_against_the_top_on_the_structures_mesh": 0.0, "parting_C13–H15_Å": 1.4, "forming_H15–O21_Å": 1.27, "bonded": "C to 3 Ru; C to 1 Ru (×8); O to 3 Ru"}, "after": {"eV_against_the_top_on_the_structures_mesh": -0.89, "parting_C13–H15_Å": 3.01, "forming_H15–O21_Å": 0.97, "bonded": "C to 3 Ru; C to 1 Ru (×8); O to 3 Ru"}}, "at_the_top": {"bonds_to_the_slab_Å": {"C1–Ru(s)": [1.98, 2.03, 2.11], "C2–Ru(s)": [2.18], "C7–Ru(s)": [2.32], "C8–Ru(s)": [2.2], "C10–Ru(s)": [2.3], "C12–Ru(s)": [2.19], "C13–Ru(s)": [2.39], "C17–Ru(s)": [2.26], "C19–Ru(s)": [2.29], "O21–Ru(s)": [2.09, 2.11, 2.22]}, "own_bonds_Å": {"C1–C2": 1.44, "C2–C3": 1.5, "C2–C7": 1.45, "C7–C8": 1.46, "C8–C10": 1.42, "C10–C12": 1.45, "C12–C13": 1.46, "C13–H15": 1.4, "C12–C17": 1.46, "C7–C19": 1.46, "C17–C19": 1.42}, "bader_charge_e": -1.53, "bader_charges_e": {"C1": -0.51, "C2": -0.06, "C3": 0.03, "C7": -0.07, "C8": -0.1, "C10": -0.1, "C12": -0.07, "C13": -0.23, "C17": -0.1, "C19": -0.1, "O21": -0.96}, "work_function_eV": {"clean": 5.29, "with_it": 4.44}, "d_band_centre_of_the_bonded_atoms_when_clean_eV": -1.46, "largest_move_of_a_slab_atom_Å": 0.23, "wavenumbers_cm-1": "1467i 104 114 130 149 198 239 242 266 288 309 343 354 363 426 440 467 476 498 534 548 567 595 602 626 693 753 773 796 823 857 869 925 938 956 993 1021 1045 1124 1136 1200 1223 1257 1282 1294 1309 1351 1373 1386 1398 1407 1415 1428 1470 2907 2958 2961 3008 3028 3046 3056 3065 3070", "structure_Å": "C1 0.00 0.00 1.28; C2 0.14 1.14 2.15; C3 1.33 1.37 3.05; H4 1.54 2.44 3.19; H5 2.23 0.89 2.63; H6 1.14 0.92 4.04; C7 -1.02 2.02 2.15; C8 -2.34 1.42 2.19; H9 -2.41 0.39 2.53; C10 -3.50 2.24 2.20; H11 -4.45 1.80 2.52; C12 -3.40 3.69 2.22; C13 -4.58 4.47 2.56; H14 -4.34 5.45 3.01; H15 -5.64 4.98 1.80; H16 -5.31 3.90 3.14; C17 -2.07 4.29 2.26; H18 -2.00 5.31 2.63; C19 -0.91 3.47 2.26; H20 0.04 3.90 2.59; O21 -6.72 5.55 1.48; Ru(s) -1.49 -0.69 0.08; Ru(s) 1.39 -0.71 0.06; Ru(s) -0.04 1.72 0.06; Ru(s) -2.85 1.68 0.06; Ru(s) -4.20 4.11 0.22; Ru(s) -1.39 4.12 0.12; Ru(s) -5.54 6.44 -0.02; Ru(s) -6.90 4.09 -0.01; Ru(s) -8.18 6.40 0.03"}}, "notes": ["Whatever has over nine atoms other than H is in a wider cell than the rest. Each energy is taken against its own cell's clean slab."], "run_times": ["a search for a fragment's poses with the learned potential PET-MAD (120 atoms): 739 s on 16 vCPUs (AMD EPYC).", "a search for a step's saddles with the learned potential PET-MAD (121 atoms): 2,263 s on 16 vCPUs (AMD EPYC).", "rev-vdW-DF2 search for a saddle and its ends in our DFT code, with the learned potential PET-MAD choosing the steps, 2 runs (121 atoms): 1,365 to 2,305 s each on 16 vCPUs (AMD EPYC).", "rev-vdW-DF2 relaxation of a slab in our DFT code (100 atoms): 82 s on 16 vCPUs (AMD EPYC).", "rev-vdW-DF2 single point on a slab in our DFT code, with a search for lower electronic states, 3 runs (100 to 121 atoms): 47 to 1,067 s each on 16 vCPUs (AMD EPYC).", "r²SCAN+rVV10 single point on a slab in our DFT code, with a search for lower electronic states, 2 runs (100 to 121 atoms): 266 to 457 s each on 16 vCPUs (AMD EPYC).", "optB88-vdW single point on a slab in our DFT code, with a search for lower electronic states, 2 runs (100 to 121 atoms): 78 to 149 s each on 16 vCPUs (AMD EPYC).", "RPBE single point on a slab in our DFT code, with a search for lower electronic states, 2 runs (100 to 121 atoms): 54 to 82 s each on 16 vCPUs (AMD EPYC).", "searches for saddles and their ends with a learned potential, and not DFT (121 atoms): 8 s on one shared H100.", "rev-vdW-DF2 force constants of an adsorbate by finite differences in our DFT code, 4 runs (121 atoms): 1,483 to 2,749 s each on 16 vCPUs (AMD EPYC, Intel Xeon)."]}